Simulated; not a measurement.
{"formula": "Ga4Sb3As", "space_group": "P-43m", "property": "point defect", "of": {"defect": "Sb on Ga's site"}, "method": {"name": "r²SCAN+rVV10 supercell at one k-point, searched from several starting structures in PBEsol, corrected for its size, and set against HSE06's band edges", "program": "VASP 6.6.1, with our DFT code for the band edges and the permittivity, and pydefect 0.10.1 for the correction", "known_error": "This sort of defect wasn't checked systematically, but donors' levels deeper than 0.1 eV were 0.4 eV from measured ones on average, and anion vacancies' 0.6 eV; formation energies were 0.5 eV off for Schottky and Frenkel pairs, nearly all in halides, and a like calculation of neutral oxygen vacancies was 0.8 eV off."}, "notes": ["Only the nearest neighbours are listed, so longer bonds may be left out.", "The remaining notes are on the crystal's structure and ground state.", "With spin–orbit coupling a gap in r²SCAN+rVV10 is usually too narrow, so it needn't be nearer the real one than the gap without."], "caution": "Some of these results are doubtful; see the notes after them.", "values": {"host_band_gap_eV": 0.47, "stable_charges": [2, 1, 0], "further_charges_may_be_stable": true, "transition_levels": [{"charges": "+2/+1", "above_valence_band_eV": 0.17, "below_conduction_band_eV": 0.3}, {"charges": "+1/0", "above_valence_band_eV": null, "below_conduction_band_eV": null}], "formation_energy_with_fermi_level_at_valence_band_top_eV": {"+2": 1.04, "+1": 1.21, "0": null}, "formation_energy_with_fermi_level_in_mid_gap_eV": 1.44, "growth_for_these_energies": {"favours_the_defect": "most", "chemical_potentials_from_elements_at_0_K_eV": {"Sb": 0.0, "Ga": -0.41}, "in_equilibrium_with": ["the phases into which the crystal would decompose, in its place", "elemental Sb", "solid GaAs from the Materials Project"]}, "opposite_growth": {"chemical_potentials_from_elements_at_0_K_eV": {"Sb": -0.41, "Ga": 0.0}, "in_equilibrium_with": ["the phases into which the crystal would decompose, in its place", "elemental Ga", "solid GaAs from the Materials Project"], "adds_to_formation_energy_eV": 0.83}, "unpaired_electrons": {"+2": 0, "+1": 1}, "capture_of_a_carrier": {"charge_before": 2, "captures": "electron", "zero_phonon_line_eV": 0.3, "relaxation_energy_eV": 0.16, "mean_phonon_energy_meV": 17, "huang_rhys_factor": 9.2, "classical_barrier_to_nonradiative_capture_eV": 0.03, "emission_peak_if_radiative_eV": null, "emission_width_at_300_K_eV": null}}, "structure": {"cell": {"a": 5.993}, "sites": [["Ga", "4e", 0.241, 0.241, 0.241], ["Sb", "3c", 0, 0.5, 0.5], ["As", "1a", 0, 0, 0]], "relaxed_in": "r²SCAN+rVV10", "starting_structure": "an ordered model of a disordered alloy, made by putting other elements into a structure from the Materials Project or the Crystallography Open Database and relaxing it with the learned potential PET-OMat"}, "ground_state": {"method": "r²SCAN+rVV10", "program": "our DFT code", "energy_above_hull_meV_per_atom": 24, "magnetic_order": "none"}, "notes_on_the_results": {"notes": ["Charges from +2 to 0 were calculated, in a supercell of 48 atoms whose images lie 10.4 Å apart. There, at one mean-value k-point, away from Γ, VASP relaxed ten defect structures with PBEsol, and then, with r²SCAN+rVV10, the best at each charge that the defect held. A relaxation stops, often at its first step in the second functional, once it is predicted to gain under 4 meV more in the first or 8 meV in the second, and that gain is counted. One that runs out of steps may have up to 50 meV left. The size correction (after Kumagai and Oba) uses a static permittivity of 14.5, from our DFT code's perturbation theory with r²SCAN. That functional gives this crystal a direct gap of only 0.37 eV, so the permittivity is a rough one, from a coarse k-mesh that avoids the points of high symmetry.", "Aligned by the mean electrostatic potential, HSE06's valence-band top lies 0.14 eV below r²SCAN+rVV10's, and its conduction-band bottom 0.23 eV above r²SCAN+rVV10's, whose gap is 0.10 eV with the supercell's settings. Spin–orbit coupling is left out, and may narrow that gap by up to a few tenths of an eV. Unless it is said below, a deep level stays put while those edges move, so its depth changes by that edge's shift.", "The level (+1/0) isn't given: a further electron may well be held like the one before it, but this method can't show how deeply. It isn't known whether the defect can turn negative.", "At a charge of +2, it has 1 As at 2.67 Å and 3 Sb at 2.81 Å, where Ga had 1 As at 2.50 Å and 3 Sb at 2.63 Å. At a charge of +1, with one unpaired electron and 44% of the atoms' spin on one As and one Sb, it has 1 As at 2.78 Å and 3 Sb at 2.83 Å, where Ga had 1 As at 2.50 Å and 3 Sb at 2.63 Å.", "At a charge of 0 it or the atoms near it can rearrange, but the best such structure that was found misses being stable by 0.22 eV where it comes nearest: it has 3 Sb at 2.78 Å and 3 Ga at 3.32 Å, where Ga had 1 As at 2.50 Å and 3 Sb at 2.63 Å, and lies 1.7 Å off the site.", "These energies put the crystal 24 meV per atom above its competing phases of other formulas, which is within the functional's error, so it is taken as level with them, which narrows the chemical potentials' range or fixes them.", "At a charge of +2 the defect can capture an electron from the conduction-band bottom, which frees 0.30 eV. The atoms then move, by 2.9 amu^½ Å in mass-weighted distance, and give 0.16 eV to phonons, so the emission peaks at 0.14 eV. By the forces that set off that motion, the phonons' mean energy is 17 meV, and so the Huang–Rhys factor is 9.2. That makes the band 0.12 eV wide at half its height in the cold, and 0.22 eV at 300 K. The two states' parabolas cross 0.03 eV up, which is the classical barrier to capture without light. Any error in HSE06's gap passes into these energies. Stiff modes rule the phonons' mean energy, so the Huang–Rhys factor is a lower bound. By these energies so much of what the capture frees goes to phonons that it would hardly give light, so its peak and width are only for information. In our tests in GaN, this method's emission peaks were 0.15 to 0.9 eV too low.", "That near the valence-band top, and at so high a charge, (+2/+1) may not lie in the gap at all, given the error of the correction for the cell's size.", "These further numbers aren't settled. By r²SCAN+rVV10's own states, at +2, +1 and 0, (+1/0) lies 0.21 eV inside the conduction band.", "These numbers aren't settled, and are only for information. With the Fermi level at the valence-band top, the formation energy came out at 1.67 eV or less at a charge of 0. A bound isn't a run's energy, but that of the next charge with a weakly bound carrier added.", "The remaining notes are on the crystal's structure and ground state.", "In r²SCAN+rVV10, a gap as narrow as this crystal's is often half the real one, or less."]}, "run_times": {"this_property": ["Our DFT code, r²SCAN single point, 2 runs (8 atoms): 6 s (54 k-points) and 9 s (256 k-points) on 4 vCPUs (AMD EPYC).", "Our DFT code, r²SCAN single point with band energies, 4 runs (8 atoms): from 7 s (108 k-points, bands at 3 k-points) to 15 s (108 k-points, bands at 51 k-points) on 4 vCPUs (AMD EPYC), summing to 39 s.", "Our DFT code, HSE06 single point with band energies, 2 runs (8 atoms, 5×5×5 k-mesh): 58 s (bands at 3 k-points) and 59 s (bands at 1 k-point) on 16 vCPUs (AMD EPYC).", "Our DFT code, r²SCAN DFPT permittivity and Born charges with their ground state (8 atoms, 54 k-points): 1.9 min on 4 vCPUs (AMD EPYC).", "Our DFT code, r²SCAN DFPT Γ-point phonons with their ground state (8 atoms, 54 k-points): 10 min on 4 vCPUs (AMD EPYC).", "pydefect, finite-size charge corrections, 9 runs: 2 to 3 s each on 4 vCPUs, summing to 19 s.", "Its runs, timed or not, include those on the perfect crystal, and any on an element, but not those behind its hull of competing phases."]}}